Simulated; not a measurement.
{"formula": "Ba2SrCaSb2O", "space_group": "Immm", "property": "refractive index and optical absorption", "method": {"name": "r²SCAN+rVV10 by independent particles, moved to HSE06's gap, without excitons, local fields, phonons or spin–orbit coupling", "program": "dft", "known_error": "In our tests on 54 crystals with direct gaps over 1.2 eV, it missed the refractive index measured below the gap by 3% on average, while Abbe numbers were about a quarter too high, and absorption near the edge was often only half the measured."}, "notes": ["If p, d or f levels of Sb form a band edge, spin–orbit coupling mixes them, which can shrink the spread between polarisations.", "Coordinates of k are in the reciprocal axes of the conventional cell.", "The remaining notes are on the crystal's structure and ground state.", "Without spin–orbit coupling, a narrow gap in r²SCAN+rVV10 of a compound of Sb, Te, Hg or Tl can be too wide as well as too narrow.", "With spin–orbit coupling a gap in r²SCAN+rVV10 is usually too narrow, so it needn't be nearer the real one than the gap without."], "caution": "Some of these results are doubtful; see the notes after them.", "structure": {"cell": {"a": 4.924, "b": 5.021, "c": 17.775}, "sites": [["Ba", "4i", 0, 0, 0.3338], ["Sr", "2b", 0, 0.5, 0.5], ["Ca", "2d", 0.5, 0, 0.5], ["Sb", "4i", 0, 0, 0.1302], ["O", "2c", 0.5, 0.5, 0]], "relaxed_in": "r²SCAN+rVV10", "starting_structure": "a calculated one from the Open Quantum Materials Database"}, "values": {"refractive_index_at_long_wavelengths": 2.8, "electronic_permittivity": 7.86, "refractive_index_at_589_nm": 3.11, "refractive_index_at_589_nm_by_polarisation": {"along a": 3.03, "along b": 3.16, "along c": 3.17}, "birefringence_at_long_wavelengths": 0.204, "birefringence_at_589_nm": 0.135, "abbe_number": null, "onset_of_direct_absorption_at_1_per_μm_eV": 0.96, "onset_above_band_gap_eV": 0.06, "onset_of_direct_absorption_at_10_per_μm_eV": 2.44, "direct_absorption_at_589_nm_per_μm": 7.2, "efficiency_of_an_ideal_solar_cell_0.5_μm_thick_by_direct_absorption_percent": 27.3}, "ground_state": {"method": "r²SCAN+rVV10", "program": "dft", "energy_above_hull_meV_per_atom": 9, "magnetic_order": "none"}, "notes_on_the_results": {"notes": ["Every transition is moved up by 0.25 eV, which makes the least direct gap 0.90 eV, as in HSE06. That is also its band gap.", "The transition across r²SCAN+rVV10's least direct gap, at the zone-boundary point k = (0, 0, 1), is allowed: its Kane energy 2|p|²/m is 1.41 eV, as a mean over polarisations (4.2 along a, 0.00 along b and 0.00 along c).", "Some polarisation reaches 1 per μm at 0.90 eV, and at 1.81 eV all of them do, a spread of 0.91 eV. By axis, it is first reached at 0.90 eV along a, 1.13 eV along b and 1.81 eV along c.", "Up to 8 eV, the mean ε₂, smoothed, has peaks of 10 at 2.9 eV and 9.2 at 4.7 eV.", "Light of 589 nm lies above the direct gap, so the index there is the real part of a complex one, which we haven't tested and which can change fast with the wavelength. The mean index rises by 0.5443 from 656 to 486 nm, for an Abbe number of 3.9, which doesn't count, since the crystal absorbs at or near those wavelengths.", "Sunlight (AM1.5G) offers 52.1 mA/cm² above the band gap of 0.90 eV, of which a film 500 nm thick on a mirror, with no reflection at its front, absorbs 48.7. With only the radiative loss of a perfect absorber with that gap, a film's efficiency would be 27.3%.", "Spin–orbit coupling, which is left out, narrows the least direct gap by 0.15 eV, and may move the onsets by as much. The absorption at 589 nm could then be much stronger.", "The onsets share the error of HSE06's gap. In our tests on 27 semiconductors to which it gave under 1 eV, HSE06 missed the measured gap by 0.2 eV on average."]}, "run_times": {"this_property": ["HSE06 single point (7 atoms, 64 k-points): 10 s on 16 vCPUs (AMD EPYC).", "r²SCAN+rVV10 single point with independent-particle optics, 2 runs (7 atoms, 147 k-points): 26 s (1 k-point for the optics, 32 empty bands) and 3.6 min (59 empty bands) on 4 vCPUs (AMD EPYC).", "Together these used 19 vCPU-minutes."]}}